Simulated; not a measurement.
{"step": "Si–H + H on an anion → bare Si + H₂, in a cell of charge +1", "site": "a dangling bond on Si, backed by three Si (a model of the Pb1 centre)", "place": "1.1 Å into the Si from interface 2, Si(001) under SiO₂", "stack": "SiO₂ on Si(001) (model 2)", "series": ["H that takes the H off one passivated site (at H139, a dangling bond on Si, backed by three Si (a model of the Pb1 centre)) in a stack of SiO₂ on Si(001) (model 2), by that H", "the step X–H + H on an anion → bare X + H₂, in a cell of charge +1 (X is the site's own atom), at the dangling bonds in a stack of SiO₂ on Si(001) (model 2)"], "model": "The clean cell has 257 atoms and is 12.2 × 12.2 Å in the plane. It repeats 18 Å of Si and 12 Å of amorphous SiO₂, with no vacuum. In the plane the Si has r²SCAN's lattice constant (a = 5.444 Å). The film is one small, fully bonded network of about 2.2 g/cm³, which stands in for the glass. The channel's atoms with one, two and three bonds to O number 5, 4 and 3 at interface 1, and 3, 4 and 5 at interface 2. The cell is one of 48 networks that were annealed by switching bonds under a model of springs, with six H atoms on chosen sorts of site. The learned potential PET-MAD relaxed the lowest, and r²SCAN chose among eight for a low energy, a clean gap, a small field in the channel and a usual density. The cell was aged until 47 anneals and pushes with PET-MAD proposed nothing that r²SCAN put 0.01 eV lower. r²SCAN then relaxed its atoms and its period. A real interface has many local structures, and this is only one.", "method": "Plane-wave PAW DFT in our DFT code, with waves that fade out about a cutoff of 510 eV and end at 561, the one k-point (¼, ¼, ¼) and 0.01 eV of Gaussian smearing. A model of springs sketched routes for this step, with its possible partners and the sides from which they meet. A learned potential followed those, and proposed 4 routes. The meta-GGA r²SCAN took a single point at each one's top, and relaxed the ends of each, with all atoms free in a fixed lattice. It ran a climbing-image nudged elastic band of five inner images on 3 of them, and the one with about the lowest top is given, with a preference for the named bonds and for low ends. The screened hybrid HSE06 then relaxed that route's ends and band again. The values in the double range-separated hybrid HISS are single points on HSE06's structures. A charge's periodic images are removed by this study's own solution of Komsa and Pasquarello's model for layered dielectrics. A band edge is the bulk's in the same functional, lined up by the potential in its layer. Every functional's start, top and end were solved with a search for lower electronic states. This is one step at one site of one model, and another mechanism can be lower. The energies have no vibrations, tunnelling or temperature.", "known_errors": "Against 10 measured activation energies of H₂'s reaction with dangling bonds and of the H's loss, with zero-point terms, HSE06 was 0.35 eV off on average (16% of their size). That missed our marks, but beat predicting no change between like cases. The others' mean misses were: HISS 0.36 eV (17%), r²SCAN 0.39 eV (18%). At the Si and Ge of a channel, its barriers counted from H₂ in the gas were on average 0.33 eV too low (21%), and its energies to free an H atom 0.48 eV too high (18%). Some of the measured barriers count from H₂ dissolved in the oxide, which could move that first error by 0.1 eV (6%) either way. Those are all in Si, SiGe, SiC or SiO₂, and no other material's, passivant's or step's energy was checked. This stack's HSE06 barrier for holes from Si into amorphous SiO₂, as a mean over its interfaces, is 0.73 eV (16%) under the median of 4 laboratories' measurements. This stack's HSE06 barrier for electrons from the valence edge of Si into amorphous SiO₂, as a mean over its interfaces, is 0.51 eV (12%) under the median of 2 laboratories' measurements. In 162 cases drawn at random, a wider search from another seed found a top over 0.1 eV lower in r²SCAN for 11, by up to 1.05 eV (65% of its barrier). In 124 cases, VASP's r²SCAN barrier on the same structures differed by 0.01 eV on average (0.9%). A site alone was relaxed once from the clean stack's structure, with no search for lower forms. ", "notes": ["In HSE06 and r²SCAN the end's H₂ is stretched, so it is bound to the site and not free."], "conventions": "The reaction energy is the end's less the start's. Each is this route's own local minimum, with the reactants or the products side by side, and their lowest form can lie well under it. Atoms keep their numbers in the clean stack, but for added ones and the site's own H, which follow those, and z runs across the layers. Each near atom is given in one periodic image, so a bond may cross the cell's edge. An IAO charge is an atom's charge in our DFT code's intrinsic atomic orbitals. This thin cell's gap is wider than the bulk's, so it can hold a carrier on atoms that it would leave in a thick layer.", "bonds_in_HSE06": {"broken": ["Si10–H258", "O178–H259"], "formed": ["Si10–H259", "H258–H259"]}, "barrier_eV": {"HSE06": 0.63, "HISS": 0.72, "r²SCAN": 0.55}, "reverse_barrier_eV": {"HSE06": 0.36, "HISS": 0.42, "r²SCAN": 0.34}, "reaction_energy_eV": {"HSE06": 0.27, "HISS": 0.3, "r²SCAN": 0.21}, "eV over the neutral dangling bond alone, H₂ in the gas and a hole at the valence edge of Si": {"start": {"HSE06": -0.14, "HISS": -0.34, "r²SCAN": 0.24}, "top": {"HSE06": 0.49, "HISS": 0.39, "r²SCAN": 0.79}, "end": {"HSE06": 0.13, "HISS": -0.04, "r²SCAN": 0.44}}, "agreement_of_the_functionals": {"spread_of_the_barrier": "0.17 eV, or 27% of HSE06's barrier", "all_give_the_reaction_energy_one_sign": true}, "paths": {"HSE06": {"distance_along_it_angstrom": [0.0, 0.48, 0.94, 1.41, 1.98, 2.62, 3.15], "uncorrected_energy_eV": [0.0, 0.02, 0.14, 0.65, 0.46, 0.32, 0.29], "lengths_angstrom": {"Si10–H258": [1.48, 1.49, 1.5, 1.64, 1.78, 1.8, 1.82], "Si10–H259": [2.48, 2.33, 2.24, 1.97, 1.83, 1.75, 1.72], "O178–H259": [0.97, 0.98, 1.01, 1.42, 1.96, 2.43, 2.8], "H258–H259": [2.24, 1.86, 1.45, 0.92, 0.8, 0.81, 0.82]}}, "r²SCAN": {"distance_along_it_angstrom": [0.0, 0.46, 0.95, 1.41, 1.98, 2.55, 3.16], "uncorrected_energy_eV": [0.0, 0.02, 0.15, 0.57, 0.4, 0.28, 0.23], "lengths_angstrom": {"Si10–H258": [1.48, 1.49, 1.5, 1.64, 1.78, 1.81, 1.83], "Si10–H259": [2.48, 2.34, 2.24, 1.99, 1.83, 1.76, 1.73], "O178–H259": [0.98, 0.98, 1.02, 1.43, 1.96, 2.38, 2.81], "H258–H259": [2.26, 1.89, 1.43, 0.92, 0.8, 0.8, 0.82]}}}, "hydrogen's_vibrations_in_r²SCAN": {"moving_atoms_with_all_others_held": ["H258", "H259"], "harmonic_modes_per_cm": {"start": [341, 593, 682, 1070, 2215, 3348], "top": ["555i", 533, 968, 1149, 1610, 2046], "end": [345, 446, 596, 913, 1287, 3242]}, "zero_point_energy_to_add_eV": {"barrier": {"H": -0.12, "D": -0.085}, "reverse_barrier": {"H": -0.032, "D": -0.023}, "reaction_energy": {"H": -0.088, "D": -0.062}}}, "rates": {"about": "Estimates as (kT/h) exp(−barrier/kT), with any zero-point term above, and with no entropy or tunnelling. They are for atoms that already lie as at that end, so the supply of a reactant isn't in them. A barrier under 0.15 eV has none, nor has a path with no top between its ends, or an end that is held or that lies over a dip. The isotope ratio is from the harmonic partition functions of the modes above. An error of 0.1 eV is a factor of 18 at 125 °C, and of 6 at 400 °C.", "forward at 125 °C": {"log10_per_second": {"HSE06": 6.5, "HISS": 5.3, "r²SCAN": 7.5}, "spread_in_decades": 2.2, "rate_over_that_with_D_for_every_moving_H": 3.5}, "forward at 400 °C": {"log10_per_second": {"HSE06": 9.3, "HISS": 8.7, "r²SCAN": 9.9}, "spread_in_decades": 1.2, "rate_over_that_with_D_for_every_moving_H": 2.3}, "reverse at 125 °C": {"log10_per_second": {"HSE06": 8.8, "HISS": 8.0, "r²SCAN": 9.0}, "spread_in_decades": 1.0, "rate_over_that_with_D_for_every_moving_H": 1.8}, "reverse at 400 °C": {"log10_per_second": {"HSE06": 10.7, "HISS": 10.2, "r²SCAN": 10.8}, "spread_in_decades": 0.6, "rate_over_that_with_D_for_every_moving_H": 1.7}}, "electrons_in_HSE06": {"gap of Si, eV": 1.13, "start": {"iao_charges": {"H258": -0.09, "H259": 0.4, "Si10": -0.05, "O178": -0.72}}, "top": {"iao_charges": {"H258": -0.03, "H259": 0.25, "Si10": 0.09, "O178": -0.84}}, "end": {"iao_charges": {"H258": 0.15, "H259": 0.08, "Si10": 0.12, "O178": -0.92}}}, "ends_in_HSE06": {"start": [{"atom": "H258", "bonds_angstrom": {"Si10": 1.479}}, {"atom": "H259", "bonds_angstrom": {"O178": 0.975}}, {"atom": "Si10", "bonds_angstrom": {"H258": 1.479, "Si11": 2.344, "Si20": 2.353, "Si6": 2.441}, "bond_angles_degrees": [103.3, 106.4, 108.2, 109.4, 114.0, 115.5]}, {"atom": "O178", "bonds_angstrom": {"H259": 0.975, "Si125": 1.745, "Si159": 1.85}, "bond_angles_degrees": [112.6, 112.8, 125.8]}], "end": [{"atom": "H258", "bonds_angstrom": {"H259": 0.817}}, {"atom": "H259", "bonds_angstrom": {"H258": 0.817, "Si10": 1.721}, "bond_angles_degrees": [83.6]}, {"atom": "Si10", "bonds_angstrom": {"H259": 1.721, "Si11": 2.328, "Si20": 2.353, "Si6": 2.434}, "bond_angles_degrees": [87.9, 106.3, 111.4, 111.9, 114.5, 121.2]}, {"atom": "O178", "bonds_angstrom": {"Si125": 1.64, "Si159": 1.664}, "bond_angles_degrees": [124.1]}]}, "near_atoms_in_HSE06_angstrom": {"start": {"H259": [-0.84, 0.22, -0.31], "H258": [1.09, -0.69, 0.38], "O178": [-0.94, 1.03, -0.84], "Si10": [0.22, -1.12, 1.5], "Si125": [0.24, 1.16, -2.12], "O217": [1.05, -0.24, -2.1], "Si159": [-1.64, 2.43, 0.13], "Si6": [-1.9, -1.93, 0.6], "Si20": [0.07, 0.81, 2.84], "O227": [-1.85, -2.17, -1.02], "O232": [1.03, 2.48, -1.72], "O185": [2.1, -2.46, -0.84], "Si169": [0.04, 2.81, 1.65], "Si174": [2.31, -1.34, -2.0], "O137": [-3.07, -0.9, 1.03], "O253": [-0.7, 1.47, -3.35], "O252": [-1.68, 3.55, -1.05], "O193": [3.62, -0.46, -1.66], "Si11": [1.14, -2.8, 2.84], "O138": [-2.37, -3.3, 1.3], "Si173": [-3.92, 1.92, 0.91], "Si27": [-1.89, 0.36, 3.99], "Si149": [2.49, -3.96, -0.27], "Si29": [-0.65, -3.38, 4.18]}, "top, those over 0.1 Å from the start": {"H259": [0.0, 0.0, 0.0], "H258": [0.67, -0.6, 0.22], "O178": [-0.77, 0.96, -0.72], "Si10": [-0.01, -1.13, 1.61], "Si159": [-1.55, 2.3, 0.08], "Si6": [-2.04, -1.97, 0.61], "O185": [2.06, -2.39, -0.77], "O137": [-3.24, -0.99, 1.07], "O138": [-2.45, -3.38, 1.25]}, "end, those over 0.1 Å from the start": {"H259": [1.05, -0.45, 0.5], "H258": [1.27, -1.22, 0.35], "Si10": [0.05, -1.17, 1.7], "Si125": [0.14, 1.14, -2.0], "Si159": [-1.6, 2.32, 0.02], "O185": [2.07, -2.38, -0.75]}}, "other_routes_in_r²SCAN": ["Its top lies 0.32 eV under the given one's, and in it Si10–H258 doesn't change as named.", "Its top lies 0.02 eV over the given one's."], "run_times": ["r²SCAN relaxation in our DFT code (257 atoms): 65 s on 16 vCPUs (AMD EPYC).", "r²SCAN single point with a search for lower states in our DFT code, 5 runs (256 to 258 atoms): 105 to 164 s each on 16 vCPUs (AMD EPYC).", "sketches of the reaction's routes from a model of springs: 4 s on 2 vCPUs (AMD EPYC).", "searches for saddles and their ends with a learned potential, and not DFT (258 atoms): 26 s on one shared H100.", "r²SCAN single point in our DFT code, 4 runs (258 atoms): 53 to 77 s each on 16 vCPUs (Intel Xeon).", "r²SCAN relaxation of a reaction's end in our DFT code, 9 runs (256 to 258 atoms): 84 to 177 s each on 16 vCPUs (AMD EPYC, Intel Xeon).", "r²SCAN elastic band in our DFT code, 3 runs (258 atoms): 681 to 1,342 s each on 16 vCPUs (AMD EPYC, Intel Xeon).", "HSE06 relaxation in our DFT code (257 atoms): 22 s on one H200.", "HSE06 single point with a search for lower states in our DFT code, 5 runs (256 to 258 atoms): 30 to 37 s each on one H200.", "HSE06 relaxation of a reaction's end in our DFT code, 3 runs (256 to 258 atoms): 12 to 26 s each on one H200.", "HSE06 elastic band in our DFT code (258 atoms): 84 s on one H200.", "HISS single point with a search for lower states in our DFT code, 5 runs (256 to 258 atoms): 46 to 83 s each on one H200.", "r²SCAN displacements of hydrogen in our DFT code, 3 runs (258 atoms): 380 to 833 s each on 16 vCPUs (Intel Xeon)."]}